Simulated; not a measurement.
{"formula": "Ni2MnIrO8", "space_group": "Cmmm", "property": "band gap", "method": {"name": "HSE06, without phonons or spin–orbit coupling", "program": "dft", "known_error": "In our tests HSE06 and r²SCAN disagreed on which magnets are half-metals, as on Co₂MnSi and Co₂FeSi, and we have no test of one spin's gap against measurement."}, "notes": ["HSE06 exaggerates a metal's splitting of the spins, and can make a half-metal of one that really has no such gap, or no moments.", "The calculation keeps the crystal's symmetry, so it could miss a gap that needs orbitals or charges to order, or atoms to pair.", "An atomic sphere holds only a third to three quarters of a 4d or 5d ion's spin.", "The remaining notes are on the crystal's structure and ground state.", "r²SCAN+U can choose the wrong magnetic order, or give one to a crystal that really has none."], "caution": "Some of these results are doubtful; see the notes after them.", "values": {"band_gap_eV": 0.0}, "structure": {"cell": {"a": 6.232, "b": 6.453, "c": 5.949}, "sites": [["Ni", "4k", 0, 0, 0.2443], ["Mn", "2b", 0.5, 0, 0], ["Ir", "2c", 0.5, 0, 0.5], ["O", "4g", 0.2068, 0, 0], ["O", "4h", 0.2052, 0, 0.5], ["O", "8n", 0, 0.3114, 0.2464]], "relaxed_in": "r²SCAN+U (U = 2.4 eV on Ni and 1.7 eV on Mn)", "starting_structure": "a calculated one from the Alexandria database"}, "ground_state": {"method": "r²SCAN+U", "program": "dft", "energy_above_hull_meV_per_atom": 98, "band_gap_eV": 0.0, "band_gap_with_spin_orbit_eV": 0.0, "magnetic_order": "ferrimagnetic"}, "notes_on_the_results": {"notes": ["It is a half-metal in HSE06: the majority spin has a gap of 0.81 eV, with the Fermi level about 0.4 eV above the gap's lower edge.", "In r²SCAN+U it isn't a half-metal.", "HSE06's run for the gap ends with other moments than the ground state's: the net moment per formula unit goes from 1.48 to 2.00 μB.", "The remaining notes are on the crystal's structure and ground state.", "Against the structure on which the magnetic orders were first compared, the lowest one's relaxation shifts atoms by up to 0.06 Å.", "The crystal comes out as a metal with its U, which suits insulators: a U favours moments, and an order of charges or orbitals that would open a gap can be missed."]}, "run_times": {"this_property": ["HSE06 single point with band energies, 2 runs (12 atoms, 180 k-points, bands at 11 k-points, spin-polarised): 97 s to 1.7 min each on 16 vCPUs (AMD EPYC).", "PBEsol+U single point, 6 runs (12 atoms, 32 k-points, spin-polarised): 6 to 7 s each on 4 vCPUs (AMD EPYC), summing to 41 s.", "PBEsol+U search for the lowest filling of the orbitals (12 atoms, 32 k-points, spin-polarised, light settings): 30 s on 4 vCPUs (AMD EPYC).", "Together these used 57 vCPU-minutes."]}}